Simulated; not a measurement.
{"series": "on hydroxylated α-Al₂O₃(0001), with 15.3 bridging OH per nm²: Si₂Cl₆ loses one Cl after another, the first as it arrives from the gas", "what_changes": "the number of ligands already lost", "about": "These values are gathered from the members' own records, and the series may have further members that aren't given here. A pair of members is compared in the methods that have both. The methods disagree on it if two put it in opposite orders, each by more than any stated margin, and it's otherwise too close to tell if one is within that margin. Signs are counted likewise. A percentage is null where the mean size is within the margin. Agreement between methods doesn't show that they're right.", "quantities": [{"quantity": "the largest rise on the whole way from the reactants to the products, any desorption included, in eV", "methods_and_checks": ["Plane-wave PAW DFT on slabs in the DFT code, with no zero-point terms. A learned potential proposed the structures, r²SCAN+rVV10 converged them, and any other method is a single point on those. This sort of step missed our check against measurements. Against 4 measured apparent activation energies, of silanes with silica's OH and of water with Al–CH₃, with zero-point terms added, r²SCAN+rVV10 was off by 0.27 eV on average (31% of their mean size), and too low in 2. On the same structures the error was 0.26 eV (30%) in HSE06-D3(BJ), 0.28 eV (33%) in rev-vdW-DF2, 0.48 eV (56%) in RPBE. Of 5 differences over 0.3 eV between those cases, r²SCAN+rVV10 had the right sign in 3, and was off by 0.45 eV (55%) on average. One reference was measured in supercritical CO₂, and one is our slope through two measured rates. No barrier of a metal precursor, or on a nitride, was checked. As a rough test of energies, one molecule's ligand exchanges in r²SCAN+rVV10 released this share of a whole cycle's measured heat, which includes the film's condensation: 72% for Al₂O₃. RPBE has no dispersion term, so can put a state that dispersion binds, as it does a large adsorbed molecule, far too high. The methods' agreement is therefore also counted without it."], "members": [{"member": "0", "note": "Its own record lists a doubt. ", "r²SCAN+rVV10": 0.75, "HSE06-D3(BJ)": 0.78, "rev-vdW-DF2": 0.7, "RPBE": 1.49, "ωB97M-V": 0.77}, {"member": "1", "note": "Its own record lists a doubt.", "r²SCAN+rVV10": 0.95, "HSE06-D3(BJ)": 0.99, "rev-vdW-DF2": 0.88, "RPBE": 0.37, "ωB97M-V": 0.9}], "agreement": {"margin": 0.03, "all methods but RPBE": {"on_each_member's_sign": {"agree": 2, "disagree": 0}, "on_each_pair's_order": {"agree": 1, "disagree": 0}}, "all methods": {"on_each_member's_sign": {"agree": 2, "disagree": 0}, "on_each_pair's_order": {"agree": 0, "disagree": 1}}, "HSE06-D3(BJ) against r²SCAN+rVV10": {"on_each_member's_sign": {"agree": 2, "disagree": 0}, "on_each_pair's_order": {"agree": 1, "disagree": 0}, "mean_difference": 0.035, "mean_absolute_difference_as_percent_of_the_mean_size": 4.1, "mean_absolute_difference_in_changes_between_members_as_percent_of_their_mean_size": 5.0}, "rev-vdW-DF2 against r²SCAN+rVV10": {"on_each_member's_sign": {"agree": 2, "disagree": 0}, "on_each_pair's_order": {"agree": 1, "disagree": 0}, "mean_difference": -0.06, "mean_absolute_difference_as_percent_of_the_mean_size": 7.1, "mean_absolute_difference_in_changes_between_members_as_percent_of_their_mean_size": 10.0}, "ωB97M-V against r²SCAN+rVV10": {"on_each_member's_sign": {"agree": 2, "disagree": 0}, "on_each_pair's_order": {"agree": 1, "disagree": 0}, "mean_difference": -0.015, "mean_absolute_difference_as_percent_of_the_mean_size": 4.1, "mean_absolute_difference_in_changes_between_members_as_percent_of_their_mean_size": 35.0}, "RPBE against r²SCAN+rVV10": {"on_each_member's_sign": {"agree": 2, "disagree": 0}, "on_each_pair's_order": {"agree": 0, "disagree": 1}, "mean_difference": 0.08, "mean_absolute_difference_as_percent_of_the_mean_size": 77.6, "mean_absolute_difference_in_changes_between_members_as_percent_of_their_mean_size": 660.0}}}, {"quantity": "the reaction energy, in eV", "methods_and_checks": ["Plane-wave PAW DFT on slabs in the DFT code, with no zero-point terms. A learned potential proposed the structures, r²SCAN+rVV10 converged them, and any other method is a single point on those. This sort of step missed our check against measurements. Against 4 measured apparent activation energies, of silanes with silica's OH and of water with Al–CH₃, with zero-point terms added, r²SCAN+rVV10 was off by 0.27 eV on average (31% of their mean size), and too low in 2. On the same structures the error was 0.26 eV (30%) in HSE06-D3(BJ), 0.28 eV (33%) in rev-vdW-DF2, 0.48 eV (56%) in RPBE. Of 5 differences over 0.3 eV between those cases, r²SCAN+rVV10 had the right sign in 3, and was off by 0.45 eV (55%) on average. One reference was measured in supercritical CO₂, and one is our slope through two measured rates. No barrier of a metal precursor, or on a nitride, was checked. As a rough test of energies, one molecule's ligand exchanges in r²SCAN+rVV10 released this share of a whole cycle's measured heat, which includes the film's condensation: 72% for Al₂O₃. RPBE has no dispersion term, so can put a state that dispersion binds, as it does a large adsorbed molecule, far too high. The methods' agreement is therefore also counted without it."], "members": [{"member": "0", "note": "Its own record lists a doubt. ", "r²SCAN+rVV10": -0.92, "HSE06-D3(BJ)": -1.25, "rev-vdW-DF2": -0.88, "RPBE": 0.68, "ωB97M-V": -1.09}, {"member": "1", "note": "Its own record lists a doubt.", "r²SCAN+rVV10": 0.68, "HSE06-D3(BJ)": 0.72, "rev-vdW-DF2": 0.63, "RPBE": -0.05, "ωB97M-V": 0.64}], "agreement": {"margin": 0.03, "all methods but RPBE": {"on_each_member's_sign": {"agree": 2, "disagree": 0}, "on_each_pair's_order": {"agree": 1, "disagree": 0}}, "all methods": {"on_each_member's_sign": {"agree": 0, "disagree": 2}, "on_each_pair's_order": {"agree": 0, "disagree": 1}}, "HSE06-D3(BJ) against r²SCAN+rVV10": {"on_each_member's_sign": {"agree": 2, "disagree": 0}, "on_each_pair's_order": {"agree": 1, "disagree": 0}, "mean_difference": -0.145, "mean_absolute_difference_as_percent_of_the_mean_size": 23.1, "mean_absolute_difference_in_changes_between_members_as_percent_of_their_mean_size": 23.1}, "rev-vdW-DF2 against r²SCAN+rVV10": {"on_each_member's_sign": {"agree": 2, "disagree": 0}, "on_each_pair's_order": {"agree": 1, "disagree": 0}, "mean_difference": -0.005, "mean_absolute_difference_as_percent_of_the_mean_size": 5.6, "mean_absolute_difference_in_changes_between_members_as_percent_of_their_mean_size": 5.6}, "ωB97M-V against r²SCAN+rVV10": {"on_each_member's_sign": {"agree": 2, "disagree": 0}, "on_each_pair's_order": {"agree": 1, "disagree": 0}, "mean_difference": -0.105, "mean_absolute_difference_as_percent_of_the_mean_size": 13.1, "mean_absolute_difference_in_changes_between_members_as_percent_of_their_mean_size": 8.1}, "RPBE against r²SCAN+rVV10": {"on_each_member's_sign": {"agree": 0, "disagree": 2}, "on_each_pair's_order": {"agree": 0, "disagree": 1}, "mean_difference": 0.435, "mean_absolute_difference_as_percent_of_the_mean_size": 145.6, "mean_absolute_difference_in_changes_between_members_as_percent_of_their_mean_size": 145.6}}}]}